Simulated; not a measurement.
{"material": "amorphous SiO₂/largely crystalline HfO₂ with an oxide layer of 75% Ti and 25% Tb", "family": "dipole layers between amorphous silica and largely crystalline hafnia", "design": {"dopant": "Tb", "codopant": "Ti", "share": 75}, "added_cations_1e14_per_cm2": {"Tb": 1.81, "Ti": 5.44}, "method": "Learned potentials made this structure. NEP89 quenched the two films, and PET-MAD relaxed them, and then, with every mass set to 25 u, melted the middle of the stack at 5000 K, held it at 3200 K for 4.5 ps, cooled it to 1400 K in 9 ps and then to 100 K, and relaxed it. r²SCAN in our DFT code at 500 eV (PAW, Γ point, dipole correction) then relaxed it for up to 12 steps, towards 0.12 eV/Å. Atoms tagged 0 stayed where the potentials put them, and those tagged 2 moved as one body. The undoped stacks' and crystalline oxides' values were calculated beforehand in our DFT code, with the same PAW files. A threshold shift is the vacuum step of a blank, which is the same stack with a layer of HfO₂, less this stack's. The learned potential is poor for open 4f shells, so it melted Y in place of Tb, and only the DFT relaxation tells the two apart. There Tb is trivalent, with its 4f electrons held in the core, so their levels are left out of the gap.", "check_against_measurements": "This method missed its check: for six elements, differences between mean shifts were 0.32 V off, where 0.25 was allowed and predicting no change gives 0.44. That supports a large change's direction, and not its size. The other quantities are unchecked. No measured shift was compared for Tb. Measured with Ti alone, in other stacks: about +0.25 V for 1 nm of its oxide (Maeng et al., Applied Physics Letters 96, 082905, 2010).", "limits": "There is no silicon channel, gate metal or fixed charge, and the layer was put at the interface by hand. The potentials have no explicit long-range electrostatics. PET-MAD's energies favour large dipoles more than r²SCAN's do, so it probably exaggerates differences between layers. The slab's free faces can set its gap. The melt's height is fixed by an assumed volume for each oxide, which the added thickness mostly repeats.", "note": "This is one small glass. Its step scatters from glass to glass by 0.6 to 1.2 V, depending on the layer, so only the mean of many is a prediction. A state's shares are as our DFT code divides it among the atoms, and another division would give other shares.", "caution": "Some of these results are doubtful; see the notes after them.", "zero_of_the_shifts": "The blank only adds HfO₂ to HfO₂, which should shift nothing, yet its vacuum step lies 0.26 ± 0.05 V from that of the stack with no layer, for an unknown cause. So the zero of these shifts is unsure by about that much, and those from the blank were mostly more negative than the measured ones. This layer's mean shift is negative from the blank and positive from the stack with no layer, so the calculation doesn't show which way it moves a threshold.", "threshold_shift_of_all_cells_V": {"mean": -0.127, "standard_error": 0.06, "cells": 128, "mean_from_the_stack_with_no_layer": 0.138}, "r2SCAN": {"vacuum_step_hafnia_less_silica_eV": -1.535, "slab_gap_eV": 3.73, "highest_filled_state_shares": {"Si": 0.0, "O": 0.95, "Hf": 0.04, "Ti": 0.0, "Tb": 0.0}, "lowest_empty_state_shares": {"Si": 0.02, "O": 0.2, "Hf": 0.0, "Ti": 0.77, "Tb": 0.0}, "threshold_shift_V": -0.249, "largest_force_left_eV_per_angstrom": 0.107, "dopants": {"Tb": {"effective_coordination_number": 6.62, "oxygen_bond_angstrom": 2.335, "share_of_its_oxygens_on_Si": 0.27, "share_of_its_oxygens_on_Hf": 0.73}, "Ti": {"effective_coordination_number": 3.99, "oxygen_bond_angstrom": 1.823, "share_of_its_oxygens_on_Si": 0.52, "share_of_its_oxygens_on_Hf": 0.3}}, "Si_O_Si_bridges": 41, "oxygens_on_one_Si": 14, "O_O_bonds": 0}, "structure_from_the_learned_potentials": {"cell_angstrom": [10.5, 10.5, 29.0], "elements": "Si Si Si O O Si O Si O O O O O Si O Si O Si O O O Si O O Si O O O O O Si Si Si O Si Si O Si O O O O Si O Si O O O O O Si Si O O O Si Si O O O Si O O Si O O O O O O O O O O Hf O Hf Hf Hf O O Hf O O O O O O Hf Hf O Hf Hf O O Hf Hf O O Hf Hf Hf O O O Hf O Hf O Hf Hf O O O O O Hf O O Hf O O O O O O O O O O Hf O O O O O Hf O O Hf O O O Hf O O O O O Ti O O O O Ti O Ti O Tb O Tb Ti Ti O O Ti O", "tags": "01111111100001010101110111110010001100111110011111000000000100001001011121112222112112211221212212122121211122121112112211112121121122212122222111111111111111111111111", "positions_angstrom": [[6.223, 4.49, 6.463], [6.262, 4.557, 9.519], [8.281, 2.521, 10.604], [3.325, 3.082, 11.681], [9.246, 10.271, 13.662], [1.049, 5.586, 10.795], [0.949, 4.887, 9.345], [7.569, 7.575, 13.334], [7.091, 8.735, 14.342], [4.187, 0.811, 5.812], [7.568, 8.087, 5.914], [6.368, 3.982, 7.991], [7.666, 4.291, 5.715], [4.858, 7.018, 12.107], [9.73, 7.758, 7.395], [3.1, 3.309, 16.215], [4.166, 2.169, 8.007], [5.434, 2.109, 14.492], [9.373, 4.705, 7.649], [5.228, 1.896, 12.885], [0.695, 2.039, 13.683], [4.021, 1.604, 11.849], [4.89, 8.663, 6.267], [0.958, 8.879, 13.482], [9.979, 9.16, 12.761], [6.854, 6.036, 9.885], [6.662, 9.128, 10.389], [9.336, 7.534, 15.53], [3.679, 10.112, 8.106], [10.27, 10.38, 7.123], [7.265, 10.267, 9.379], [9.988, 9.17, 8.137], [6.169, 7.696, 6.723], [6.127, 0.39, 8.288], [6.226, 7.586, 9.913], [3.849, 4.574, 11.291], [9.416, 6.224, 5.366], [9.2, 7.764, 5.86], [9.52, 3.11, 9.749], [2.604, 5.587, 11.157], [3.925, 7.961, 13.042], [0.274, 4.736, 11.918], [0.971, 8.649, 10.344], [8.571, 9.499, 8.814], [10.389, 3.931, 8.662], [4.713, 7.369, 10.512], [7.83, 1.032, 10.21], [7.019, 3.503, 10.472], [0.549, 7.107, 10.599], [1.678, 7.231, 15.86], [9.216, 4.729, 6.019], [3.746, 9.859, 6.486], [6.428, 7.874, 8.346], [5.076, 3.48, 5.857], [2.205, 9.547, 5.945], [0.645, 10.102, 5.79], [0.906, 2.618, 6.12], [0.977, 9.071, 8.757], [0.717, 1.18, 5.318], [4.69, 4.475, 9.922], [3.995, 2.358, 6.386], [5.842, 6.102, 6.425], [2.51, 2.918, 5.994], [4.596, 0.791, 8.769], [4.454, 1.018, 10.379], [0.59, 2.769, 7.74], [10.373, 3.712, 5.443], [2.422, 8.924, 10.983], [10.183, 8.895, 5.094], [6.451, 7.375, 12.186], [3.105, 0.485, 12.603], [4.718, 5.414, 12.402], [9.829, 4.668, 22.083], [4.569, 0.77, 20.241], [8.092, 4.734, 18.577], [9.63, 3.415, 18.094], [1.08, 0.533, 22.376], [6.329, 8.441, 23.473], [2.825, 3.194, 23.476], [6.329, 9.915, 22.084], [1.176, 3.255, 19.69], [9.838, 2.161, 19.727], [6.328, 1.942, 21.891], [1.137, 8.63, 20.032], [4.59, 8.577, 20.083], [4.577, 1.898, 23.848], [1.079, 1.903, 23.849], [4.55, 3.328, 20.116], [6.356, 2.19, 19.809], [9.829, 3.196, 23.476], [2.83, 9.918, 22.09], [9.958, 7.374, 19.72], [6.326, 3.193, 23.475], [9.718, 6.01, 18.28], [1.079, 7.151, 23.849], [9.832, 8.445, 23.478], [4.739, 4.756, 18.708], [2.829, 1.945, 21.89], [10.402, 8.477, 17.9], [4.578, 0.531, 22.375], [4.576, 5.779, 22.369], [7.964, 10.144, 18.471], [6.332, 7.191, 21.886], [4.583, 6.06, 20.259], [8.075, 1.898, 23.847], [1.18, 10.038, 18.502], [8.052, 6.066, 20.237], [4.569, 9.981, 18.64], [8.08, 7.148, 23.842], [1.078, 5.784, 22.373], [6.379, 7.472, 19.804], [1.075, 4.345, 23.902], [6.328, 3.589, 18.286], [3.386, 3.382, 17.852], [1.488, 2.988, 16.286], [4.577, 4.339, 23.897], [0.227, 1.54, 15.525], [1.156, 6.073, 20.113], [9.835, 1.947, 21.892], [2.83, 8.443, 23.476], [6.234, 8.778, 18.145], [4.844, 7.358, 15.971], [2.893, 0.76, 18.26], [8.046, 0.814, 20.221], [8.077, 4.34, 23.898], [8.217, 8.563, 19.711], [9.831, 9.918, 22.089], [6.297, 6.148, 18.298], [2.917, 8.756, 18.149], [6.328, 4.665, 22.084], [2.818, 7.424, 19.771], [9.836, 0.634, 18.35], [4.58, 7.146, 23.842], [2.828, 7.194, 21.889], [9.839, 7.197, 21.89], [3.376, 4.833, 15.73], [8.078, 5.78, 22.371], [1.135, 0.798, 20.209], [2.826, 4.667, 22.087], [8.078, 0.529, 22.376], [4.581, 9.588, 23.9], [8.077, 9.59, 23.901], [1.081, 9.593, 23.906], [2.856, 2.135, 19.758], [7.802, 5.163, 16.534], [8.095, 9.622, 16.53], [8.784, 2.522, 12.141], [6.174, 0.776, 15.012], [0.836, 10.262, 16.208], [2.639, 9.229, 12.717], [7.386, 6.184, 14.175], [4.013, 2.299, 15.333], [3.088, 6.05, 18.13], [6.264, 0.79, 18.315], [10.178, 3.335, 12.942], [10.386, 9.533, 11.21], [7.77, 4.542, 14.904], [8.792, 1.515, 15.572], [7.07, 7.475, 16.284], [8.099, 3.303, 20.084], [0.935, 4.693, 18.113], [3.322, 6.609, 16.294], [0.23, 8.35, 16.04], [9.01, 7.845, 12.663], [9.467, 4.048, 14.427], [7.846, 0.025, 14.969], [6.367, 3.409, 14.695]]}, "structure_after_r2SCAN": {"cell_angstrom": [10.5, 10.5, 29.0], "elements": "Si Si Si O O Si O Si O O O O O Si O Si O Si O O O Si O O Si O O O O O Si Si Si O Si Si O Si O O O O Si O Si O O O O O Si Si O O O Si Si O O O Si O O Si O O O O O O O O O O Hf O Hf Hf Hf O O Hf O O O O O O Hf Hf O Hf Hf O O Hf Hf O O Hf Hf Hf O O O Hf O Hf O Hf Hf O O O O O Hf O O Hf O O O O O O O O O O Hf O O O O O Hf O O Hf O O O Hf O O O O O Ti O O O O Ti O Ti O Tb O Tb Ti Ti O O Ti O", "tags": "01111111100001010101110111110010001100111110011111000000000100001001011121112222112112211221212212122121211122121112112211112121121122212122222111111111111111111111111", "positions_angstrom": [[6.223, 4.49, 6.463], [6.346, 4.557, 9.53], [8.351, 2.506, 10.648], [3.531, 3.06, 11.78], [9.55, 10.348, 13.647], [1.142, 5.568, 10.778], [0.954, 4.909, 9.316], [7.808, 7.631, 13.445], [7.508, 8.78, 14.526], [4.187, 0.811, 5.812], [7.568, 8.087, 5.914], [6.368, 3.982, 7.991], [7.666, 4.291, 5.715], [5.034, 7.003, 12.223], [9.73, 7.758, 7.395], [3.669, 3.343, 16.283], [4.166, 2.169, 8.007], [5.884, 2.146, 14.444], [9.373, 4.705, 7.649], [5.537, 1.881, 12.866], [1.03, 2.054, 13.684], [4.259, 1.599, 11.898], [4.89, 8.663, 6.267], [1.196, 8.877, 13.447], [10.208, 9.182, 12.769], [6.947, 6.046, 9.895], [6.712, 9.108, 10.407], [9.952, 7.571, 15.577], [3.679, 10.112, 8.106], [10.27, 10.38, 7.123], [7.274, 10.279, 9.391], [9.988, 9.17, 8.137], [6.169, 7.696, 6.723], [6.127, 0.39, 8.288], [6.292, 7.58, 9.903], [3.971, 4.564, 11.346], [9.416, 6.224, 5.366], [9.2, 7.764, 5.86], [9.565, 3.081, 9.752], [2.693, 5.512, 11.149], [4.062, 7.934, 13.128], [0.358, 4.696, 11.88], [1.092, 8.657, 10.334], [8.571, 9.499, 8.814], [10.389, 3.931, 8.662], [4.855, 7.348, 10.635], [7.841, 1.034, 10.237], [7.113, 3.521, 10.498], [0.699, 7.114, 10.635], [2.328, 7.404, 15.943], [9.216, 4.729, 6.019], [3.746, 9.859, 6.486], [6.428, 7.874, 8.346], [5.076, 3.48, 5.857], [2.205, 9.547, 5.945], [0.645, 10.102, 5.79], [0.906, 2.618, 6.12], [0.977, 9.071, 8.757], [0.717, 1.18, 5.318], [4.788, 4.492, 9.964], [3.995, 2.358, 6.386], [5.842, 6.102, 6.425], [2.51, 2.918, 5.994], [4.596, 0.791, 8.769], [4.554, 1.026, 10.387], [0.59, 2.769, 7.74], [10.373, 3.712, 5.443], [2.567, 8.952, 10.934], [10.183, 8.895, 5.094], [6.593, 7.393, 12.419], [3.383, 0.462, 12.67], [4.824, 5.404, 12.47], [10.597, 4.696, 22.178], [5.324, 0.804, 20.336], [8.836, 4.744, 18.652], [10.369, 3.437, 18.192], [1.848, 0.561, 22.471], [7.097, 8.469, 23.568], [3.593, 3.223, 23.57], [7.097, 9.943, 22.179], [1.922, 3.272, 19.796], [10.582, 2.187, 19.824], [7.096, 1.971, 21.985], [1.871, 8.651, 20.095], [5.326, 8.605, 20.198], [5.345, 1.926, 23.943], [1.847, 1.931, 23.943], [5.274, 3.36, 20.179], [7.103, 2.212, 19.899], [10.597, 3.225, 23.57], [3.598, 9.946, 22.184], [10.69, 7.391, 19.801], [7.094, 3.221, 23.57], [10.443, 6.048, 18.34], [1.847, 7.179, 23.944], [10.6, 8.474, 23.572], [5.467, 4.78, 18.774], [3.597, 1.973, 21.985], [11.068, 8.555, 17.982], [5.346, 0.559, 22.47], [5.344, 5.808, 22.463], [8.728, 10.16, 18.555], [7.1, 7.219, 21.981], [5.332, 6.075, 20.34], [8.843, 1.926, 23.941], [1.921, 10.063, 18.588], [8.816, 6.086, 20.33], [5.316, 10.0, 18.753], [8.848, 7.176, 23.937], [1.846, 5.812, 22.467], [7.124, 7.486, 19.906], [1.843, 4.373, 23.997], [7.061, 3.606, 18.393], [4.068, 3.421, 17.897], [2.071, 2.993, 16.381], [5.345, 4.367, 23.991], [0.768, 1.611, 15.584], [1.899, 6.098, 20.2], [10.603, 1.975, 21.986], [3.598, 8.472, 23.57], [6.964, 8.794, 18.273], [5.523, 7.254, 16.099], [3.632, 0.786, 18.352], [8.806, 0.838, 20.312], [8.845, 4.369, 23.992], [8.963, 8.583, 19.802], [10.599, 9.946, 22.183], [7.049, 6.163, 18.41], [3.66, 8.784, 18.249], [7.096, 4.693, 22.178], [3.565, 7.45, 19.86], [10.583, 0.677, 18.436], [5.348, 7.174, 23.937], [3.596, 7.223, 21.983], [10.607, 7.225, 21.984], [3.826, 4.89, 15.818], [8.846, 5.808, 22.466], [1.89, 0.807, 20.297], [3.594, 4.695, 22.182], [8.846, 0.558, 22.47], [5.349, 9.616, 23.995], [8.845, 9.618, 23.996], [1.849, 9.621, 24.0], [3.599, 2.154, 19.85], [8.432, 5.122, 16.603], [8.734, 9.658, 16.608], [8.924, 2.486, 12.168], [6.681, 0.865, 15.003], [1.433, 10.338, 16.19], [2.85, 9.224, 12.674], [7.829, 6.246, 14.308], [4.508, 2.339, 15.342], [3.803, 6.087, 18.219], [7.024, 0.807, 18.42], [10.4, 3.255, 12.917], [10.551, 9.567, 11.214], [8.202, 4.579, 14.956], [9.34, 1.537, 15.696], [7.76, 7.484, 16.421], [8.845, 3.332, 20.177], [1.692, 4.718, 18.212], [3.93, 6.663, 16.38], [0.82, 8.434, 16.106], [9.2, 7.906, 12.675], [9.845, 4.034, 14.427], [8.341, 0.089, 15.069], [6.791, 3.468, 14.635]]}, "notes_on_the_results": {"known_limit": "Where our DFT code holds a lanthanide's 4f shell in the core, it uses pslibrary's PAW files with an added f projector. That projector was set by agreement with VASP, so a repeat in VASP isn't wholly independent. "}, "run_times": ["melt and quench of 2 cells with the learned potential PET-MAD, 64 runs (167 atoms): 2,082 to 5,155 s each on 4 vCPUs (AMD EPYC, Intel Xeon).", "r²SCAN relaxation in our DFT code, 128 runs (167 atoms): 120 to 1,335 s each on 16 vCPUs (AMD EPYC, Intel Xeon).", "HSE06 single point in our DFT code, 4 runs (167 atoms): 457 to 1,070 s each on 16 vCPUs (AMD EPYC, Intel Xeon)."]}